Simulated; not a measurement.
{"formula": "NiPdCu2", "space_group": "P4/mmm", "property": "magnetocrystalline anisotropy and orbital moments", "method": {"name": "r²SCAN with spin–orbit coupling, in the projected form, by second variation, summed by tetrahedra", "program": "dft", "known_error": "On 20 ferromagnetic metals in our tests, given their measured structures and orders, it had the measured easy direction for 16 and the anisotropy constant within a factor of two for 10, but another order can reverse its sign. r²SCAN has no unique form for spins that can tilt. On 60 random magnets with small cells, in the DFT code but with smearing, older PAW data and coarser k-meshes, the spin–orbit part in its multicollinear form, which we trust less, differed from the projected form's by a median of 21%, and had the other sign for 6. In the projected form, second variation came within 10% of self-consistent runs for 56 of the 58 of those that had both."}, "notes": ["In the calculated order, spins are parallel out to 4.09 Å, and opposed in 1/3 of the Ni–Ni pairs at 5.79 Å and in half at 6.47 Å. The real crystal's pattern can be another.", "The anisotropy is for 0 K, and includes the dipolar energy. We haven't tested the orbital moments against measurements.", "The remaining notes are on the crystal's structure and ground state.", "r²SCAN can give a metal moments that are too large, or that the real one lacks, and can choose the wrong order."], "structure": {"cell": {"a": 2.893, "c": 5.785}, "sites": [["Ni", "1a", 0, 0, 0], ["Pd", "1b", 0, 0, 0.5], ["Cu", "2h", 0.5, 0.5, 0.227]], "relaxed_in": "r²SCAN", "starting_structure": "a calculated one from the Alexandria database"}, "values": {"anisotropy_constant_MJ_per_m3": -0.97, "anisotropy_energy_meV_per_magnetic_atom": -0.29, "easy_plane_at_right_angles_to": "c", "direction_is_clear_of_the_k_point_error": true, "orbital_moments_μB": {"spins along c": {"Ni": 0.067, "Cu": 0.0}, "spins along a": {"Ni": 0.058, "Cu": 0.003}}}, "ground_state": {"method": "r²SCAN", "program": "dft", "energy_above_hull_meV_per_atom": 86, "magnetic_order": "antiferromagnetic"}, "notes_on_the_results": {"notes": ["Spin–orbit coupling is added to the collinear state by second variation. In r²SCAN the spin moments within atomic spheres are Ni ±0.56, Cu ±0.05 μB.", "The spins lie in the plane at right angles to c. Along c they cost 0.294 meV per magnetic atom more, so K = −0.97 MJ/m³, to within about 0.03 from the k-points and how they are summed.", "In meV per magnetic atom, the energy along a less that along c is made of −0.283 from spin–orbit coupling in second variation with smearing, −0.005 from removing the smearing and −0.005 from the dipolar fields between the atoms (without a sample's shape). Half the change in each element's spin–orbit energy is Ni −0.289, Pd +0.018, Cu −0.009. That splits what two elements cause together equally between them, and would add up to the first part if second order were exact.", "Orbital moments are means over a site's atoms, projected on orthogonalised (Löwdin) atomic orbitals, in second variation, and positive where parallel to the atom's spin.", "The dipolar part is summed over the spin density of the run without spin–orbit coupling. It leaves out each atom's field on itself, taking an atom to be all the points that lie nearest to it.", "In its projected form, r²SCAN sees the spin density only along the direction that is being tested, so a tilt of the spins away from that direction has no exchange field.", "The finest k-mesh has 3,200 points. The directions' energies are summed on it by tetrahedra, which have no smearing but converge more slowly with the k-mesh. The density, the spin and orbital moments and the elements' shares have a Gaussian smearing of 0.1 eV. The PAW data and the cutoff, of 528 eV, are the defaults of the DFT code."]}, "run_times": {"this_property": ["r²SCAN single point (8 atoms, 400 k-points, spin-polarised): 24 s on 4 vCPUs (Intel Xeon).", "NumPy and SciPy, dipolar sum over the spin density: 4 s on 4 vCPUs (Intel Xeon).", "r²SCAN single point with force-theorem magnetic anisotropy, continued from the converged state (8 atoms, 400 k-points, 3,200-point k-mesh for the non-self-consistent bands, spin-polarised): 3.0 min on 4 vCPUs (Intel Xeon).", "Together these used 14 vCPU-minutes."]}}